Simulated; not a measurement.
{"formula": "Ba2NiIrO6", "space_group": "Fm-3m", "property": "relaxed structure and formation energy", "method": {"name": "r²SCAN+U (U = 2.4 eV on Ni)", "program": "dft", "known_error": "On oxides and halides with a U in our tests, it missed measured formation enthalpies by 0.03 eV per atom and volumes by 1% on average. Its competing phases and elements may have used one too. Put on one zero, their energies agreed within 0.13 meV per atom in nine of ten, but about one magnetic run in fifty ended in another state."}, "notes": ["A learned potential took the relaxation's first steps, and DFT finished it. No distortion of lower symmetry was looked for, except any that an order of spins or orbitals brings, so the crystal may be unstable against one.", "The values with spin–orbit coupling rest on a further run, with no atom moved and the spins started along c. All the others leave it out.", "The hull is built from a list of measured and predicted phases of these elements, in the same method. Most of those were relaxed by a learned potential and then loosely by DFT, which in a few left the potential's cell as it was.", "The energies of the metals with a U, and of O₂, F₂ and Cl₂, each have a shift that is fitted to measured formation enthalpies.", "The formation energy is relative to bcc Ba, Ni's fitted energy, fcc Ir and O₂'s fitted energy.", "Its gap is called direct or indirect in the zone of the magnetic cell, which is 4 times as large as the crystal's primitive cell and folds its bands.", "With spin–orbit coupling a gap in r²SCAN+U is usually too narrow, so it needn't be nearer the real one than the gap without.", "The magnetic orders were compared without spin–orbit coupling, which is strong on Ir, and can change which is lowest.", "r²SCAN+U can choose the wrong magnetic order, or give one to a crystal that really has none."], "caution": "Some of these results are doubtful; see the notes after them.", "structure": {"cell": {"a": 8.056}, "sites": [["Ba", "8c", 0.25, 0.25, 0.25], ["Ni", "4a", 0, 0, 0], ["Ir", "4b", 0.5, 0.5, 0.5], ["O", "24e", 0.2591, 0, 0]], "relaxed_in": "r²SCAN+U (U = 2.4 eV on Ni)", "before_relaxation": {"source": "a calculated one from the Alexandria database", "space_group": "Fm-3m", "cell": {"a": 8.156}, "sites": [["Ba", "8c", 0.25, 0.25, 0.25], ["Ni", "4a", 0, 0, 0], ["Ir", "4b", 0.5, 0.5, 0.5], ["O", "24e", 0.2587, 0, 0]]}}, "values": {"formation_energy_eV_per_atom": -2.001, "energy_above_hull_meV_per_atom": 0, "band_gap_eV": 0.79, "gap_is_direct": true, "least_direct_gap_eV": 0.79, "density_g_per_cm3": 7.9, "volume_Å3_per_atom": 13.07, "magnetic_order": "antiferromagnetic", "kind_of_order_is_decided_in_this_method": true, "net_moment_μB_per_formula_unit": 0.0, "formation_energy_with_spin_orbit_eV_per_atom": -2.009, "band_gap_with_spin_orbit_eV": 0.66, "dimensions_of_bonding": 3, "is_polar": false, "nearest_neighbours_Å": {"Ir–O": 1.94, "Ni–O": 2.09, "Ba–O": 2.85}, "neighbours": {"Ba": "12 O at 2.85 Å [BaO₁₂ cuboctahedron]", "Ni": "6 O at 2.09 Å [NiO₆ octahedron]", "Ir": "6 O at 1.94 Å [IrO₆ octahedron]", "O": "1 Ir at 1.94 Å, 1 Ni at 2.09 Å (Ir–O–Ni 180°) and 4 Ba at 2.85 Å"}, "shortest_distances_of_other_pairs_Å": {"Ba–Ni": 3.49, "Ba–Ir": 3.49}, "lowest_mixture_of_other_formulas": [{"formula": "Ba2IrO5", "space_group": "Pnma", "share_of_atoms": 0.8, "formation_energy_eV_per_atom": -2.159, "structure_is_from": "Alexandria"}, {"formula": "NiO", "space_group": "Fm-3m", "share_of_atoms": 0.2, "formation_energy_eV_per_atom": -1.234, "structure_is_from": "the Materials Project"}], "energy_above_that_mixture_meV_per_atom": -27}, "notes_on_the_results": {"notes": ["Through its 12 O, Ba shares faces with 6 Ba, 4 Ni and 4 Ir, and corners with 12 Ba. Through its 6 O, Ni shares faces with 8 Ba, and corners with 6 Ir. Through its 6 O, Ir shares faces with 8 Ba, and corners with 6 Ni.", "Another structure of this formula, one built by analogy with a form of Ba₂NiOsO₆, in space group P-3m1, lies 4 meV per atom below the crystal, which counts as a tie, and its volume is about 3% larger.", "The relaxed crystal is itself among the listed phases, one from OQMD.", "In its magnetic order, a distortion shifts atoms by up to 0.01 Å, which is averaged out in the structure that is given.", "Occupations of the d shells' natural orbitals, out of 1 for each spin, with U = 2.4 eV on Ni: Ni, majority 1.00 × 3, 0.99 × 2 and minority 0.99 × 3, 0.13 × 2.", "Its band edges weren't searched for again with spin–orbit coupling, so its gap with that may be too wide.", "The crystal has moments on Ir, which has no U, and in our tests on such compounds the gap in r²SCAN+U was typically a third of HSE06's."]}, "run_times": {"relaxation_and_ground_state": ["The learned potential PET-OMat, first guess at the structure, which DFT may not use (10 atoms): 8 s on 4 vCPUs (AMD EPYC).", "r²SCAN+U single point, 13 runs: from 5 s (10 atoms, 5×5×5 k-mesh, light settings) to 19 s (40 atoms, 3×3×3 k-mesh, spin-polarised, light settings) on 4 vCPUs (AMD EPYC), summing to 2.4 min.", "r²SCAN+U single point, 3 runs (spin-polarised): from 20 s (40 atoms, 32 k-points, light settings) to 43 s (40 atoms, 108 k-points) on 16 vCPUs (AMD EPYC), summing to 83 s.", "r²SCAN+U relaxation (10 atoms, 5×5×5 k-mesh, spin-polarised, 5 steps): 15 s on 4 vCPUs (AMD EPYC).", "r²SCAN+U relaxation, 2 runs (spin-polarised): 26 s (20 atoms, 216 k-points, 4 steps) and 34 s (40 atoms, 36 k-points, 5 steps) on 16 vCPUs (AMD EPYC).", "r²SCAN+U single point with band energies, 3 runs (40 atoms, spin-polarised): from 36 s (45 k-points, bands at 13 k-points) to 1.8 min (108 k-points, bands at 79 k-points) on 16 vCPUs (AMD EPYC), summing to 3.5 min.", "r²SCAN+U+SOC single point with band energies (40 atoms, 45 k-points, bands at 13 k-points): 17 min on 16 vCPUs (AMD EPYC).", "Together these used 6.4 vCPU-hours."]}}